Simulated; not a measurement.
{"step": "Mo(OH)* + H* → Mo* + H2O*", "face": "Mo₃Si(110)", "about": "Part of a network of reactions for the thermal atomic layer deposition of Mo3Si on itself. The slab was cut from the crystal at rev-vdW-DF2's lattice (a = 4.891 Å), and is 6.7 Å thick, with its lowest 44% of atoms held and Si outermost. In rev-vdW-DF2 it had the lowest surface energy of 15 endings of 5 low-index faces that aren't polar, each in its smallest cell, at chemical potentials midway between those of the film's equilibria with its two neighbouring solids. In rev-vdW-DF2's tests of this slab with Cl, CO and an adatom, a finer k-mesh than the energies' moved an energy of adsorption by up to 0.008 eV (0.5%), a wider cell (where the site was the same) by 0.005 eV (0.3%), and more held layers by 0.05 eV (3.1%), where the percentages are of those energies' mean size.", "method": "Plane-wave PAW DFT in our DFT code. rev-vdW-DF2 made the structures and vibrations, from starts that learned potentials proposed, and r²SCAN+rVV10, optB88-vdW and RPBE are single points on those structures. optB88-vdW is close kin to rev-vdW-DF2, so their agreement shows little, and RPBE has no dispersion, so it binds large fragments too weakly. A star marks what is adsorbed. Each fragment is alone in its cell on a clean face, where a film that grows is crowded and rough. Energies are electronic, with no zero-point energy unless they say so. The slab is Mo48Si24, with its lowest 32 atoms held, in a cell of 1.35 nm² by 22.5 Å, with a dipole correction. Its k-mesh is 2×2 shifted for structures and 3×3 shifted for energies, which are extrapolated from a Gaussian smearing of 0.2 eV. Each energy had a search for lower electronic states. rev-vdW-DF2's also tested for a magnet, and the other methods have spin only where it found one. Wavenumbers are with the slab held still, so by the reduced mass the stretch of a bond to one of its atoms is too low, by up to about half where that atom is much the lighter. Reactants and products are each at their lowest found, and apart, from runs that aren't among those timed here. Atoms count as bonded within 1.22 times the sum of their covalent radii plus 0.1 Å, and hollows of different stacking aren't told apart.", "search": "The learned potential PET-MAD began 36 scans and 80 guesses with the bonds half made, and refined the lowest, which it also tried at 24 other places. Another learned potential climbed from 32 copies of the lowest tops. DFT tried 1 of the lowest paths, and a lower one may exist. Moves between sites and conformers are taken to be faster than the step. One calculator jumped between all these structures, which is the likely cause of any warning on its trajectory's energy.", "known_errors": ["Against 15 barriers of small molecules on Ru, Rh, Ir and NiAl, derived from measurements (three are those of functionals that match molecular beams, one of them RPBE), the mean absolute error was 0.41 eV (46% of the mean size) in rev-vdW-DF2, 0.50 (55%) in r²SCAN+rVV10, 0.35 (39%) in optB88-vdW and 0.16 (18%) in RPBE. On average rev-vdW-DF2 put the 7 from the gas 0.56 eV (77%) too low, the 5 splittings on the surface 0.29 eV (31%) too low and the 3 recombinations 0.28 eV (22%) too high. In rev-vdW-DF2, 29 differences between them of over 0.2 eV (0.87 on average) were 58% off, and 86% had the right sign. So rev-vdW-DF2 missed our pass mark (0.2 eV and 25%, with differences under 50% off and 85% right in sign). RPBE met it. Trends between faces are barely tested. No measured case had a halogen, a precursor or a large ligand, or was on Mo or a silicide.", "In all 26 whole reactions that were checked against tabulated enthalpies (of metal halides, carbonyls and RuO₄), all four methods put the way from the gaseous precursor to the film too far uphill, by a mean 1.6 to 1.9 eV a molecule (47% to 57% of the mean size). Their spread doesn't show this error, and how it's shared among the steps is unknown.", "A random 162 steps were searched again on PET-MAD alone, about three times as hard and from another seed. In rev-vdW-DF2 its top was over 0.1 eV lower (about 14% of a typical barrier) in 24, and that much higher in 11. Only 10 of the lower ones were converged saddles that lead to the products, and those were at most 0.5 eV lower.", "As a test of the program alone, VASP made r²SCAN+rVV10 single points on the same structures for 1099 steps of smaller fragments without spin. Its barriers differed from our DFT code's by a mean 0.004 eV (0.6% of their mean size), and by at most 0.03."], "outcome": "The top is a saddle that was converged on DFT's forces, with a negative curvature along its mode. DFT relaxations from its two sides gave the structures before and after it. Those could stop at 0.05 eV/Å, so either may be a shelf and no true minimum. It's the highest point of a path of several stages, not all of which DFT followed.", "top_above_the_reactants_eV": {"r²SCAN+rVV10": 1.86, "optB88-vdW": 1.71, "RPBE": 1.63}, "reaction_energy_eV": {"rev-vdW-DF2": 0.83, "r²SCAN+rVV10": 0.84, "optB88-vdW": 0.82, "RPBE": 0.85, "range": "0.03 eV, 4% of their mean size (0.02 eV without RPBE)", "signs": "agree"}, "rates": {"about": "By transition-state theory, at kT/h over the highest in free energy of the top and the two sides, with no tunnelling, diffusion or count of equivalent paths. Where two fragments meet, a constant is per site, and is to be multiplied by both coverages. The adsorbate's atoms vibrate harmonically on a rigid slab, with imaginary modes and those under 50 cm⁻¹ raised to that, which understates the entropy of what is loosely bound.", "°C": [200, 300, 400], "forward": {"rev-vdW-DF2_zero_point_change_to_the_top_eV": -0.04, "rev-vdW-DF2_prefactor_over_the_top_at_300_°C_per_s": "3.2e+12", "log10_rate_constant_per_s": {"rev-vdW-DF2": [-6.1, -2.8, -0.5], "r²SCAN+rVV10": [-6.9, -3.5, -1.1], "optB88-vdW": [-5.3, -2.2, 0.0], "RPBE": [-4.5, -1.5, 0.6], "range": [2.4, 2.0, 1.7], "range_without_RPBE": [1.6, 1.3, 1.1]}}, "backward": {"rev-vdW-DF2_zero_point_change_to_the_top_eV": -0.17, "rev-vdW-DF2_prefactor_over_the_top_at_300_°C_per_s": "3.9e+12", "log10_rate_constant_per_s": {"rev-vdW-DF2": [4.4, 5.8, 6.8], "r²SCAN+rVV10": [3.6, 5.2, 6.3], "optB88-vdW": [4.9, 6.3, 7.2], "RPBE": [6.1, 7.2, 8.1], "range": [2.5, 2.0, 1.8], "range_without_RPBE": [1.3, 1.1, 0.9]}}}, "in_rev-vdW-DF2": {"apart": {"Mo(OH)*": "Mo to 3 Mo and 3 Si", "H*": "H to 3 Mo", "Mo*": "Mo to 3 Mo and 3 Si", "H2O*": "O to 1 Mo"}, "along_the_path": {"before": {"eV_against_the_top_on_the_structures_mesh": -1.11, "parting_Mo1–O2_Å": 1.9, "forming_O2–H4_Å": 3.19, "bonded": "Mo to 2 Mo and 2 Si; H to 1 Si"}, "top": {"eV_against_the_top_on_the_structures_mesh": 0.0, "parting_Mo1–O2_Å": 2.1, "forming_O2–H4_Å": 1.37, "bonded": "Mo to 2 Mo and 2 Si; H to 1 Si"}, "after": {"eV_against_the_top_on_the_structures_mesh": -0.63, "parting_Mo1–O2_Å": 2.31, "forming_O2–H4_Å": 0.98, "bonded": "Mo to 2 Mo and 2 Si"}}, "at_the_top": {"bonds_to_the_slab_Å": {"Mo1–Mo(s)": [2.4, 2.61], "Mo1–Si(s)": [2.52, 2.58], "H4–Si(s)": [1.88]}, "own_bonds_Å": {"Mo1–O2": 2.1, "O2–H3": 0.98, "Mo1–H4": 1.91}, "bader_charge_e": 0.04, "bader_charges_e": {"Mo1": 0.48, "O2": -1.06, "H3": 0.56, "H4": 0.07}, "work_function_eV": {"clean": 4.7, "with_it": 4.53}, "d_band_centre_of_the_bonded_atoms_when_clean_eV": -0.28, "largest_move_of_a_slab_atom_Å": 0.1, "wavenumbers_cm-1": "1179i 45 128 143 207 219 382 496 565 924 1325 3644", "structure_Å": "Mo1 0.00 0.00 1.44; O2 0.26 1.25 3.11; H3 1.16 1.58 3.29; H4 -0.03 1.85 1.91; Mo(s) -1.70 -0.16 -0.53; Mo(s) 1.40 0.07 -0.50; Si(s) -0.14 -2.17 0.06; Si(s) -0.21 2.09 0.06"}}, "run_times": ["a search for a fragment's poses with the learned potential PET-MAD (75 atoms): 177 s on 16 vCPUs (AMD EPYC).", "a search for a step's saddles with the learned potential PET-MAD (76 atoms): 5,173 s on 16 vCPUs (AMD EPYC).", "rev-vdW-DF2 search for a saddle and its ends in our DFT code, with the learned potential PET-MAD choosing the steps (76 atoms): 622 s on 16 vCPUs (AMD EPYC).", "rev-vdW-DF2 relaxation of a slab in our DFT code (72 atoms): 31 s on 16 vCPUs (AMD EPYC).", "rev-vdW-DF2 single point on a slab in our DFT code, with a search for lower electronic states, 3 runs (72 to 76 atoms): 19 to 360 s each on 16 vCPUs (AMD EPYC).", "r²SCAN+rVV10 single point on a slab in our DFT code, with a search for lower electronic states, 2 runs (72 to 76 atoms): 95 to 215 s each on 16 vCPUs (AMD EPYC).", "optB88-vdW single point on a slab in our DFT code, with a search for lower electronic states, 2 runs (72 to 76 atoms): 30 to 66 s each on 16 vCPUs (AMD EPYC).", "RPBE single point on a slab in our DFT code, with a search for lower electronic states, 2 runs (72 to 76 atoms): 39 to 57 s each on 16 vCPUs (AMD EPYC).", "searches for saddles and their ends with a learned potential, and not DFT (76 atoms): 20 s on one shared H100.", "rev-vdW-DF2 force constants of an adsorbate by finite differences in our DFT code (76 atoms): 395 s on 16 vCPUs (AMD EPYC)."]}